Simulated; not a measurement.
{"formula": "Na4LiIO6", "space_group": "C2/m", "property": "effective masses", "method": {"name": "r²SCAN without spin–orbit coupling or phonons, as the bare bands' conductivity masses, averaged over each edge's carriers at 300 K", "program": "The DFT code and BoltzTraP2 26.3.1", "known_error": "We have no test on bands as narrow as its holes', whose masses depend strongly on the functional, and whose real carriers often hop as small polarons, while in our tests the electrons' masses of 12 semiconductors were 8% off HSE06's."}, "notes": ["A carrier's mass is the harmonic mean over directions.", "The distance to the next band is the least at one k-point, among the states within 0.1 eV of the edge.", "Values are capped at 50 mₑ. A heavier mass is only rough, and the interpolation's noise can make it far too light.", "Coordinates of k are in the reciprocal axes of the conventional cell.", "The remaining notes are on the crystal's structure and ground state.", "The gap in r²SCAN is typically 20 to 30% too narrow, by our tests."], "structure": {"cell": {"a": 5.749, "b": 9.649, "c": 5.657, "beta": 116.82}, "sites": [["Na", "4g", 0, 0.3236, 0], ["Na", "4h", 0, 0.1658, 0.5], ["Li", "2a", 0, 0, 0], ["I", "2d", 0, 0.5, 0.5], ["O", "4i", 0.3099, 0, 0.6949], ["O", "8j", 0.2296, 0.3631, 0.7334]], "relaxed_in": "r²SCAN", "starting_structure": "a calculated one, made by putting other elements into a structure from the Materials Project or the Crystallography Open Database and relaxing it with the learned potential PET-OMat"}, "values": {"electron_mass_mₑ": 0.57, "electron_masses_by_direction_mₑ": {"at 7° from [101]": 0.48, "along b": 0.63, "at 6° from [10−1]": 0.64}, "electron_density_of_states_mass_mₑ": 0.56, "effective_density_of_conduction_states_at_300_K_per_cm3": 1.1e+19, "conduction_bottom_at": "Γ", "distance_to_the_next_conduction_band_eV": 3.88, "hole_mass_mₑ": 4.4, "hole_masses_by_direction_mₑ": {"at 11° from [101]": 2.5, "at 10° from [10−1]": 3.8, "along b": "over 50"}, "hole_density_of_states_mass_mₑ": 8.5, "effective_density_of_valence_states_at_300_K_per_cm3": 6.2e+20, "valence_top_at": "near k = (0.47, 0.06, −0.52)", "distance_to_the_next_valence_band_eV": 0.13}, "ground_state": {"method": "r²SCAN", "program": "dft", "energy_above_hull_meV_per_atom": 5, "magnetic_order": "none"}, "notes_on_the_results": {"notes": ["Holes, whose edge lies at a point near k = (0.47, 0.06, −0.52): 2.50 mₑ at 11° from [101], 3.76 at 10° from [10−1] and 63 along b, with a harmonic mean of 4.41. Their density-of-states mass, with all bands and valleys, is 8.47 mₑ. At the edge's own wavevector, the next band lies 0.24 eV lower. Among the states within 0.1 eV of the edge, that vertical distance falls to about 0.13 eV."]}, "run_times": {"this_property": ["r²SCAN single point with band energies, 2 runs (12 atoms, 4×4×4 k-mesh): 8 s (bands at 1 k-point) and 19 s (bands at 116 k-points) on 4 vCPUs (Intel Xeon).", "r²SCAN single point with band energies, 4 runs (12 atoms, 4×4×4 k-mesh): from 6 s (bands at 138 k-points) to 11 s (bands at 320 k-points) on 16 vCPUs (Intel Xeon), summing to 34 s.", "BoltzTraP2, band interpolation and Boltzmann transport (12 atoms, 4 bands, 515 irreducible k-points): 6 s on 4 vCPUs (AMD EPYC).", "Together these used 11 vCPU-minutes."]}}